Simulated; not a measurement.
{"formula": "BiPO4", "space_group": "P2_1/m", "property": "point defect", "of": {"defect": "O vacancy", "site": ["O", "4f", 0.1741, 0.5801, 0.2094]}, "method": {"name": "DD-RSH-CAM supercell at one k-point, with the atoms held where r²SCAN left them after a search in PBEsol, and corrected for its size", "program": "VASP 6.6.1, with our DFT code for the band gap and the permittivities, and pydefect 0.10.1 for the correction", "known_error": "Seven anion vacancies' levels were 0.2 eV from measured ones on average."}, "notes": ["Only the nearest neighbours are listed, so longer bonds may be left out.", "In our tests on nine oxides of Zn, Cd or main-group metals, DD-RSH-CAM's gap was always wider than the measured one, by 0.7 eV on average. So this gap may be too wide, and levels may lie nearer one edge or both than is given.", "The remaining notes are on the crystal's structure and ground state.", "With spin–orbit coupling a gap in r²SCAN is usually too narrow, so it needn't be nearer the real one than the gap without."], "caution": "Some of these results are doubtful; see the notes after them.", "structure": {"cell": {"a": 4.729, "b": 7.105, "c": 4.883, "beta": 96.7}, "sites": [["Bi", "2e", 0.1627, 0.25, 0.1398], ["P", "2e", 0.6933, 0.25, 0.6259], ["O", "2e", 0.3675, 0.25, 0.605], ["O", "2e", 0.7639, 0.25, 0.324], ["O", "4f", 0.1741, 0.5801, 0.2094]], "relaxed_in": "r²SCAN", "starting_structure": "a calculated one from the Materials Project"}, "values": {"host_band_gap_eV": 6.56, "stable_charges": [2, 0], "further_charges_may_be_stable": true, "transition_levels": [{"charges": "+2/0", "above_valence_band_eV": 3.95, "below_conduction_band_eV": 2.61}]}, "ground_state": {"method": "r²SCAN", "program": "our DFT code", "energy_above_hull_meV_per_atom": 0, "magnetic_order": "none"}, "notes_on_the_results": {"notes": ["Charges from +2 to 0 were calculated, in a supercell of 48 atoms whose images lie 9.5 Å apart. There, at one mean-value k-point, away from Γ, VASP relaxed eight defect structures with PBEsol, and then, with r²SCAN, the best at each charge that the defect held. A relaxation stops, often at its first step in the second functional, once it is predicted to gain under 4 meV more in the first or 8 meV in the second, and that gain is counted. One that runs out of steps may have up to 50 meV left. The size correction (after Kumagai and Oba) uses a static permittivity of 9 to 33 by axis. Of three sites it is on the one that is lowest at a charge of +2, by 0.29 and 1.35 eV in PBEsol. Its other charges were started only there, and on another site its levels may differ.", "VASP then ran DD-RSH-CAM on three of the defect's structures and on the perfect cell, with the atoms held. Those are the states that were stable in r²SCAN or might become so, and the hybrid hasn't tested any other charge. The valence-band top is the perfect cell's highest level, moved by r²SCAN's step from its k-point to the true top, and the gap of 6.6 eV is DD-RSH-CAM's by our DFT code. These values leave out spin–orbit coupling, which narrows the ground state's gap by 0.65 eV. DD-RSH-CAM's share of exact exchange falls from 100% at short range to 26% at long range, which is the inverse of the crystal's electronic permittivity, and is half way between at 0.4 Å.", "As the Fermi level rises through the gap, the defect's charge goes from +2 to 0. (+2/0) lies 3.95 eV above the valence-band top and 2.61 eV below the conduction-band bottom. It takes more than one electron at once (negative U), and there the charge +1 lies 0.27 eV higher. No negative state was found to be stable in the gap.", "Counting from the valence-band top, the study from r²SCAN's energies, in HSE06's gap of 5.3 eV, has (+2/0) at 2.71 eV. That puts (+2/0) 2.58 eV below HSE06's conduction-band bottom.", "At a charge of +2, one P atom nearby moves 1.1 Å away from the site, and then has 4 O at 1.51 to 1.67 Å. At a charge of 0, its nearest P (at first 1.54 Å away) moves about 0.2 Å inwards.", "At a charge of +1, DD-RSH-CAM leaves a force of 1.0 eV/Å, net of any in the perfect cell, on an atom of a localised state that misses being stable by 0.27 eV, so that state might gain up to some tenths of an eV by relaxing.", "No run was made at a negative charge, since the search stops where PBEsol shows no level of the defect's own for more electrons, so such a state isn't ruled out.", "The remaining notes are on the crystal's structure and ground state.", "The crystal's relaxation moved far from the starting structure.", "Without spin–orbit coupling, a wide gap in r²SCAN of an oxide of Bi is typically within about 10% of the measured edge of absorption."]}, "run_times": {"this_property": ["Our DFT code, r²SCAN DFPT permittivity and Born charges with their ground state (12 atoms, 60 k-points, further k-points of its own for the field's response): 11 s on 16 vCPUs (AMD EPYC).", "Our DFT code, RPA@r²SCAN dielectric matrix at one q-point with its ground state (12 atoms, 4 k-points, 680 empty bands, 150 eV screening cutoff): 14 s on 16 vCPUs (AMD EPYC).", "Our DFT code, DD-RSH-CAM single point (12 atoms, 45 k-points): 36 s on 16 vCPUs (AMD EPYC).", "Our DFT code, DD-RSH-CAM's screened stand-in single point with band energies (12 atoms, 45 k-points, bands at 8 k-points): 72 s on 16 vCPUs (AMD EPYC).", "Our DFT code, r²SCAN single point (12 atoms, 60 k-points): 10 s on 4 vCPUs (Intel Xeon).", "Our DFT code, HSE06 single point with band energies (12 atoms, 45 k-points, bands at 8 k-points): 61 s on 16 vCPUs (AMD EPYC).", "Our DFT code, r²SCAN single point with band energies (12 atoms, 108 k-points, bands at 4 k-points): 9 s on 4 vCPUs (AMD EPYC).", "Our DFT code, r²SCAN DFPT Γ-point phonons, permittivity and Born charges with their ground state (12 atoms, 60 k-points, further k-points of its own for the field's response): 26 s on 16 vCPUs (AMD EPYC).", "pydefect, finite-size charge corrections, 10 runs: 2 to 5 s each on 4 vCPUs, summing to 24 s.", "Its runs, timed or not, include those on the perfect crystal, and the semilocal search for the defect's structures."]}}